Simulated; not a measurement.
{"formula": "CuGaSe2", "space_group": "I-42d", "property": "the gap in a hybrid that is tuned to an exact condition in this crystal", "method": {"name": "an optimally tuned hybrid, starting from the crystal as relaxed in r²SCAN", "program": "Our DFT code; Quantum ESPRESSO 7.5 and the patched development version 8.0dev_s227 for the tuning; Wannier90 4.0.3", "run_in": "an optimally tuned hybrid with spin–orbit coupling", "in_general": "It is a PBE-based variant of Wing et al.'s hybrid (arXiv:2012.03278). Exact exchange has a share 1/ε∞ at long range. At short range it is tuned until removing an electron from a valence Wannier function costs its level's depth. Elements beyond Ni bring spin–orbit coupling. On 16 simple solids' measured cells, ours missed measured gaps by 0.13 eV on average, 0.4 at worst, allowing for omitted zero-point motion. Quantum ESPRESSO gives the energies, Wannier90 the function, pydefect the images' term and our DFT code the bands. Our own scripts find the share and the function's level and spread, and take spin–orbit coupling and off-mesh edges from a simpler hybrid.", "caveats": ["With r²SCAN's permittivity in place of a hybrid's, this version's gaps lay 0.1 eV under the published method's on average in 16 solids, and 0.3 eV under at most."]}, "notes": ["The crystal as relaxed in r²SCAN was calculated, with no atom moved, in a hybrid based on PBE whose share of exact exchange changes smoothly with the distance between electrons, from one value to another, and is half-way at 1.3 Å. That distance, set by a range parameter of 0.2 per bohr, is held fixed. Quantum ESPRESSO and Wannier90 tuned the share, and our DFT code gave the bands.", "The share at short range was tuned on a Wannier function of the topmost isolated valence bands (5 per formula unit), the one whose mean level was highest in a first trial. Its centre is at Cu, and its spread is 3.93 Å²."], "values": {"band_gap_by_the_optimally_tuned_hybrid_in_eV": 1.39, "excess_of_the_least_direct_gap_over_the_band_gap_by_the_optimally_tuned_hybrid_in_eV": 0, "tuned_share_of_exact_exchange_at_short_range_in_%": 26, "spread_of_the_Wannier_function_that_it's_tuned_on_in_Å²": 3.93}, "structure": {"cell": {"a": 5.608, "c": 11.097}, "sites": [["Cu", "4a", 0, 0, 0], ["Ga", "4b", 0, 0, 0.5], ["Se", "8d", 0.2464, 0.25, 0.125]], "relaxed_in": "r²SCAN", "starting_structure": "a measured one from the Crystallography Open Database"}, "notes_on_the_results": {"notes": ["At long range the share is 10.4%, the inverse of the electronic permittivity, which by perturbation theory in r²SCAN is 9.61, the mean of the principal values 9.55, 9.55 and 9.72.", "In exact theory, taking an electron out of the highest filled level costs just that level's depth. A solid's bands are too spread out to show whether a hybrid obeys this, so it is asked of the function. In a cell of 40 atoms, with 0.23 eV added for the hole's periodic images, taking the electron out cost 0.08 eV more than the depth at a share of 24%, and 0.15 eV less than the depth at a share of 30%. A straight line through those gives the tuned share, 26.0%. An error of a tenth in the images' term would move that by 0.6 points.", "Band gap in the tuned hybrid, with spin–orbit coupling: 1.39 eV, direct, at Γ. Without the coupling the band gap is 1.45 eV."]}, "run_times": {"this_calculation": ["Our DFT code, r²SCAN DFPT permittivity and Born charges with their ground state, 2 runs (8 atoms): 7.2 min (245 k-points, 672-point k-mesh for the field's response in a reduced basis) and 8.6 min (864 k-points, 1,728-point k-mesh for the field's response in a reduced basis) on 16 vCPUs (AMD EPYC).", "pydefect, image-charge correction: 2 s on 4 vCPUs (AMD EPYC).", "Our DFT code, PBE-based global hybrid single point (8 atoms, 5×5×5 k-mesh): 28 s on 16 vCPUs (AMD EPYC).", "Our DFT code, PBE-based global hybrid single point with band energies (8 atoms, 5×5×5 k-mesh, bands at 1 k-point): 39 s on 16 vCPUs (AMD EPYC).", "Our DFT code, range-separated hybrid single point (8 atoms, 5×5×5 k-mesh): 34 s on 16 vCPUs (AMD EPYC).", "Our DFT code, r²SCAN+SOC single point with band energies (8 atoms, 75 k-points, with a search for the band edges over many further k-points): 49 s on 16 vCPUs (Intel Xeon).", "Our DFT code, PBE-based global hybrid+SOC single point (8 atoms, 5×5×5 k-mesh): 4.1 min on 16 vCPUs (AMD EPYC)."]}}